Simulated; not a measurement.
{"formula": "MgRh4Zn2Sn", "space_group": "R-3m", "property": "orbital make-up of the electronic states", "method": {"name": "r²SCAN, with Löwdin's projections of the states", "program": "our DFT code", "known_error": "In our tests on 61 crystals, our DFT code and VASP agreed within 0.05 eV on a centre and 1 point on a share nine times in ten, but another choice of orbitals often changes a share by 10 to 60% of itself, and typically moves a centre by 0.1 eV, or by 0.3 for an early metal's d and 0.7 for a metal's p."}, "notes": ["Our DFT code projects the states on free atoms' orbitals, made orthogonal by Löwdin's method, and our own script averages over energy, so counts and shares are approximate.", "A shell's centre is the mean energy of the middle 80% of its filled states, over all its element's atoms, and its marks are the means around their 10% and 90% points. Its count includes its share of the bonds, so a formally empty shell has one too.", "In our tests against measurement (in arXiv:1505.05245 and arXiv:2007.11150), r²SCAN put the d states of Zn and Cd 1.6 to 3.2 eV too high.", "Energies are from the Fermi level, and states are counted down to −12 eV, or −17 for Zn 3d, Sn 5s and Sn 5p. A shell may have gaps between its marks, so its centre is a mean and needn't be a level. Weight in a distant band can pull a mark far out, and the centre too.", "Densities of states are of both spins, and are converged to about 5%, except beside narrow peaks and in dips. Those at the Fermi level are averaged over about 0.1 eV, so beside a steep edge they take in its tail.", "The rest of the states lies in shells that aren't named, such as most elements' outer s, or in no orbital, as between the atoms. Most metals' empty p shells aren't projected on, so their neighbours' counts and shares take in part of that weight.", "These states are calculated without spin–orbit coupling, which would split Sn 5p."], "structure": {"cell": {"a": 4.337, "c": 21.281}, "sites": [["Mg", "3a", 0, 0, 0], ["Rh", "6c", 0, 0, 0.126], ["Rh", "6c", 0, 0, 0.3765], ["Zn", "6c", 0, 0, 0.255], ["Sn", "3b", 0, 0, 0.5]], "relaxed_in": "r²SCAN", "starting_structure": "a calculated one from the Alexandria database"}, "values": {"filled_shells": {"Rh 4d": {"electrons_per_atom": 8.7, "centre_eV": -2.18, "lower_mark_eV": -4.4, "upper_mark_eV": -0.8}, "Zn 3d": {"electrons_per_atom": 10.0, "centre_eV": -6.91, "lower_mark_eV": -7.0, "upper_mark_eV": -6.3}, "Sn 5s": {"electrons_per_atom": 1.3, "centre_eV": -8.46, "lower_mark_eV": -9.9, "upper_mark_eV": -3.8}, "Sn 5p": {"electrons_per_atom": 2.8, "centre_eV": -4.17, "lower_mark_eV": -6.8, "upper_mark_eV": -1.3}}, "states_at_the_fermi_level_per_eV_per_atom": 0.3, "mean_states_per_eV_per_atom_in_ranges_from_the_fermi_level": {"−1.5 to 0 eV": 1.12, "−0.3 to 0 eV": 0.35, "0 to 0.3 eV": 0.28, "0 to 1.5 eV": 0.3}, "shares_at_the_fermi_level_percent": {"Rh 4d": 73, "Sn 5p": 7, "Sn 5s": 1, "Zn 3d": 1, "the rest": 18}, "states_at_the_fermi_level_per_eV_per_atom_of_its_element": {"Rh 4d": 0.44, "Zn 3d": 0.011, "Sn 5s": 0.026, "Sn 5p": 0.16}}, "ground_state": {"method": "r²SCAN", "program": "our DFT code", "energy_above_hull_meV_per_atom": 11, "magnetic_order": "none"}, "notes_on_the_results": {"notes": ["Within 1.5 eV of the Fermi level the density of states, per eV and atom and averaged over about 0.1 eV, is highest (2.05) at −1.20 eV. It stays above half of that from −2.28 to −0.68 eV, which reaches beyond those 1.5 eV. Within 1.5 eV of the Fermi level it is lowest (0.15) at +0.55 eV."]}, "run_times": {"this_property": ["Our DFT code, r²SCAN single point with density of states (8 atoms, 10×10×10 k-mesh, 18×18×18 k-mesh for the density of states): 27 s on 16 vCPUs (AMD EPYC)."]}}